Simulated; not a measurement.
{"formula": "CoRhIr", "space_group": "P3m1", "property": "relaxed structure and formation energy", "method": {"name": "r²SCAN", "program": "dft", "known_error": "On magnetic metals in our tests, it missed measured formation enthalpies by 0.08 eV per atom and volumes by 2% on average. Its competing phases and elements may have used any of our builds. Put on one zero, their energies agreed within 0.13 meV per atom in nine of ten, but about one magnetic run in fifty ended in another state."}, "notes": ["A learned potential took the relaxation's first steps, and DFT finished it. No distortion of lower symmetry was looked for, except any that an order of spins or orbitals brings, so the crystal may be unstable against one.", "The values with spin–orbit coupling rest on a further run, with no atom moved and the spins started along c. All the others leave it out.", "The hull is built from a list of measured and predicted phases of these elements, in the same method. Most of those were relaxed by a learned potential and then loosely by DFT, which in a few left the potential's cell as it was.", "In our tests the cohesive energies of 22 transition metals missed by 0.4 eV per atom on average, and a compound carries its elements' errors in proportion.", "The states at the Fermi level are averaged over about 0.1 eV.", "The formation energy is relative to ferromagnetic fcc Co (lower in r²SCAN than its usual form), fcc Rh and fcc Ir.", "Our list of phases has no other structure of this formula, so none was compared.", "r²SCAN puts the magnetic metals Cr, Fe and Co too low in energy beside many of their compounds, so one that has been made can seem unstable, most of all where that element is among its competing phases. In our tests, the formation energies of CoSb, Co₂P, Zr₂Co, HfCo₂, FeGe, FeSi and Cr₃Si lay about 0.1 to 0.2 eV per atom above measured ones, but those of Pt's alloys with Cr or Fe (CrPt₃, FePt, FePt₃ and Fe₃Pt) lay about as far below.", "r²SCAN can give a metal moments that are too large, or that the real one lacks, and can choose the wrong order."], "values": {"formation_energy_eV_per_atom": 0.034, "energy_above_hull_meV_per_atom": 58, "cohesive_energy_eV_per_atom": 5.73, "band_gap_eV": 0.0, "states_at_fermi_level_per_eV_per_atom": 1.19, "unenhanced_sommerfeld_coefficient_mJ_per_K2_per_mol_of_atoms": 2.81, "density_g_per_cm3": 14.92, "volume_Å3_per_atom": 13.14, "magnetic_order": "antiferromagnetic", "kind_of_order_is_decided_in_this_method": true, "net_moment_μB_per_formula_unit": 0.0, "formation_energy_with_spin_orbit_eV_per_atom": 0.024, "band_gap_with_spin_orbit_eV": 0.0, "states_at_fermi_level_with_spin_orbit_per_eV_per_atom": 1.16, "dimensions_of_bonding": 3, "is_polar": true, "nearest_neighbours_Å": {"Co–Ir": 2.58, "Co–Rh": 2.58}, "neighbours": {"Co": "3 Ir at 2.58 Å, 3 Rh at 2.58 Å and 6 Co at 2.67 Å [cuboctahedron]", "Rh": "3 Co at 2.58 Å, 6 Rh at 2.67 Å and 3 Ir at 2.75 Å [cuboctahedron]", "Ir": "3 Co at 2.58 Å, 6 Ir at 2.67 Å and 3 Rh at 2.75 Å [cuboctahedron]"}, "lowest_mixture_of_other_formulas": [{"formula": "RhIr2", "space_group": "Immm", "share_of_atoms": 0.5, "formation_energy_eV_per_atom": -0.027, "structure_is_from": "Alexandria"}, {"formula": "Co7Rh6", "space_group": "R-3m", "share_of_atoms": 0.361, "formation_energy_eV_per_atom": -0.029, "structure_is_from": "our own calculations"}, {"formula": "Co", "share_of_atoms": 0.139}], "energy_above_that_mixture_meV_per_atom": 58}, "structure": {"cell": {"a": 2.666, "c": 6.405}, "sites": [["Co", "1a", 0, 0, 0], ["Rh", "1b", "1/3", "2/3", 0.3226], ["Ir", "1c", "2/3", "1/3", 0.6775]], "relaxed_in": "r²SCAN", "before_relaxation": {"source": "a calculated one from the Alexandria database", "space_group": "P3m1", "cell": {"a": 2.683, "c": 6.448}, "sites": [["Co", "1a", 0, 0, 0], ["Rh", "1b", "1/3", "2/3", 0.3255], ["Ir", "1c", "2/3", "1/3", 0.6796]]}}, "run_times": {"relaxation_and_ground_state": ["The learned potential PET-OMat, first guess at the structure, which DFT may not use (3 atoms): 8 s on 4 vCPUs (Intel Xeon).", "r²SCAN single point, 9 runs: from 7 s (3 atoms, 1,125 k-points, light settings) to 36 s (6 atoms, 1,444 k-points, spin-polarised) on 4 vCPUs, summing to 2.6 min.", "r²SCAN single point, 3 runs (12 atoms, 288 k-points, spin-polarised, light settings): 18 to 55 s each on 16 vCPUs, summing to 95 s.", "r²SCAN relaxation (3 atoms, 1,125 k-points, spin-polarised, 6 steps): 23 s on 4 vCPUs (AMD EPYC).", "r²SCAN relaxation, 4 runs (spin-polarised): from 10 s (6 atoms, 576 k-points, 5 steps) to 30 s (3 atoms, 6,084 k-points, 6 steps) on 16 vCPUs (AMD EPYC), summing to 71 s.", "r²SCAN single point with band energies (6 atoms, 1,444 k-points, bands at 293 k-points, spin-polarised): 26 s on 16 vCPUs (AMD EPYC).", "r²SCAN single point with density of states (6 atoms, 288 k-points, 2,304-point k-mesh for the density of states, spin-polarised): 13 s on 16 vCPUs (AMD EPYC).", "r²SCAN+SOC single point with density of states (6 atoms, 288 k-points, 2,304-point k-mesh for the density of states): 18 s on 16 vCPUs (Intel Xeon).", "Together these used 72 vCPU-minutes."]}}